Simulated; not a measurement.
{"formula": "Rb2UBr4Cl2", "space_group": "C2/m", "property": "relaxed structure and formation energy", "method": {"name": "r²SCAN+U (U = 1 eV on uranium)", "program": "dft", "known_error": "On oxides and halides of Ce and uranium in our tests, it missed measured formation enthalpies by 0.04 eV per atom on average."}, "notes": ["A learned potential took the relaxation's first steps, and DFT finished it. No distortion of lower symmetry was looked for, except any that an order of spins or orbitals brings, so the crystal may be unstable against one.", "The values with spin–orbit coupling rest on a further run, with no atom moved and the spins started along c. All the others leave it out.", "The hull is built from a list of measured and predicted phases of these elements, in the same method. Most of those were relaxed by a learned potential and then loosely by DFT, which in a few left the potential's cell as it was.", "The energies of the metals with a U, and of O₂, F₂ and Cl₂, each have a shift that is fitted to measured formation enthalpies.", "The formation energy is relative to bcc Rb, uranium's fitted energy, solid Br₂ and Cl₂'s fitted energy.", "Our list of phases has no other structure of this formula, so none was compared.", "The moments on uranium are the spins alone, without the orbital moment, which opposes the spin and is usually as large or larger. The real moments on uranium, and their order, may be quite different, or they may vanish.", "Uranium has no stable isotope, so this crystal is radioactive.", "The formation energy isn't corrected for spin–orbit coupling.", "In our tests on UO₂, CeO₂ and CeF₃, the gap in r²SCAN+U was about 1 to 3 eV too narrow (against the measured gaps in Chen and Kaltsoyannis, J. Phys. Chem. C 126, 11426, 2022; Lukens et al., Chemical Science, 2023; and Itoh et al., Journal of Luminescence, 2009).", "With spin–orbit coupling a gap in r²SCAN+U is usually too narrow, so it needn't be nearer the real one than the gap without.", "r²SCAN+U can choose the wrong magnetic order, or give one to a crystal that really has none."], "caution": "Some of these results are doubtful; see the notes after them.", "values": {"formation_energy_eV_per_atom": -1.977, "energy_above_hull_meV_per_atom": 6, "band_gap_eV": 1.73, "gap_is_direct": false, "least_direct_gap_eV": 1.83, "density_g_per_cm3": 4.2, "volume_Å3_per_atom": 35.12, "magnetic_order": "ferromagnetic", "kind_of_order_is_decided_in_this_method": false, "net_moment_μB_per_formula_unit": 2.0, "band_gap_with_spin_orbit_eV": 1.47, "dimensions_of_bonding": 3, "is_polar": false, "nearest_neighbours_Å": {"U–Cl": 2.59, "U–Br": 2.8, "Rb–Cl": 3.38}, "neighbours": {"Rb": "3 Cl (1 at 3.38 and 2 at 3.90 Å) and 8 Br at 3.66 to 3.89 Å [1 more Cl at 4.57 Å]", "U": "2 Cl at 2.59 Å and 4 Br at 2.80 Å [UCl₂Br₄ octahedron]", "Br": "1 U at 2.80 Å and 4 Rb at 3.66 to 3.89 Å", "Cl": "1 U at 2.59 Å and 3 Rb (1 at 3.38 and 2 at 3.90 Å)"}, "lowest_mixture_of_other_formulas": [{"formula": "Rb2UBr6", "space_group": "P2_1/c", "share_of_atoms": 0.667, "formation_energy_eV_per_atom": -1.859, "structure_is_from": "Alexandria"}, {"formula": "Rb2UCl6", "space_group": "P2_1/c", "share_of_atoms": 0.333, "formation_energy_eV_per_atom": -2.232, "structure_is_from": "Alexandria"}], "energy_above_that_mixture_meV_per_atom": 6}, "structure": {"cell": {"a": 12.86, "b": 7.789, "c": 6.35, "beta": 96.35}, "sites": [["Rb", "4i", 0.3398, 0, 0.7205], ["U", "2a", 0, 0, 0], ["Br", "8j", 0.0998, 0.2571, 0.7874], ["Cl", "4i", 0.1558, 0, 0.2967]], "relaxed_in": "r²SCAN+U (U = 1 eV on uranium)", "before_relaxation": {"source": "a calculated one from the Alexandria database", "space_group": "C2/m", "cell": {"a": 13.044, "b": 7.915, "c": 6.551, "beta": 97.78}, "sites": [["Rb", "4i", 0.3356, 0, 0.7302], ["U", "2a", 0, 0, 0], ["Br", "8j", 0.0958, 0.254, 0.7951], ["Cl", "4i", 0.1563, 0, 0.2915]]}}, "notes_on_the_results": {"notes": ["Another state ties with parallel spins, which are shown by convention.", "The lowest orders that were compared lie within 1 meV per magnetic atom of each other, so in this method the crystal would order only below about 10 K, if at all, unless other pairs of spins couple more strongly.", "The magnetic order is undecided, since the lowest states are too close to rank with confidence.", "The gap depends on the order: in r²SCAN+U and on the same k-points, another state, with opposed spins and no net moment, has a gap that is 0.10 eV wider.", "Occupations of the f shells' natural orbitals, out of 1 for each spin, with U = 1 eV on uranium: U, majority 1.00 × 2, 0.15, 0.14, 0.08, 0.04 × 2 and minority 0.09 × 2, 0.08, 0.04 × 2, 0.03, 0.00. These 5f orbitals are found without spin–orbit coupling, which would mix them, so the real states are combinations of them.", "The electrons with a U may settle in several states, and this is the lowest that a search found in this cell.", "The band gap is indirect, from the zone-boundary point k = (0, 0, 0.5) to the zone-boundary point k = (0.5, 0.5, 0). Both edges of the gap belong to the majority spin. The least direct gap within one spin lies at the zone-boundary point k = (0, 0, 0.5). Here k is in the reciprocal axes of the conventional cell."]}, "run_times": {"relaxation_and_ground_state": ["The learned potential PET-OMat, first guess at the structure, which DFT may not use (9 atoms): 14 s on 4 vCPUs (AMD EPYC).", "r²SCAN+U single point, 12 runs: from 13 s (9 atoms, 30 k-points, light settings) to 79 s (9 atoms, 30 k-points, spin-polarised) on 4 vCPUs (Intel Xeon), summing to 7.7 min.", "r²SCAN+U single point, 2 runs (18 atoms, 24 k-points, spin-polarised, light settings): 16 to 22 s each on 16 vCPUs (Intel Xeon).", "r²SCAN+U search for the lowest filling of the orbitals, 2 runs (9 atoms, 9 k-points, spin-polarised, light settings): 27 to 40 s each on 4 vCPUs (Intel Xeon).", "r²SCAN+U relaxation, 4 runs (spin-polarised): from 29 s (9 atoms, 144 k-points, 2 steps) to 1.8 min (18 atoms, 72 k-points, 2 steps) on 16 vCPUs, summing to 5.3 min.", "r²SCAN+U single point with band energies, 3 runs (9 atoms, 144 k-points, spin-polarised): from 35 s (bands at 30 k-points) to 39 s (bands at 43 k-points) on 16 vCPUs (Intel Xeon), summing to 1.9 min.", "r²SCAN+U single point with band energies (9 atoms, 24 k-points, bands at 16 k-points, spin-polarised): 74 s on 4 vCPUs (Intel Xeon).", "r²SCAN+U+SOC single point with band energies, 2 runs (9 atoms, 24 k-points): 29 s (bands at 16 k-points) and 5.5 min (with a search for the band edges over many further k-points) on 16 vCPUs.", "Together these used 4.4 vCPU-hours."]}}